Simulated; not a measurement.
{"formula": "Cs2SbCl6", "space_group": "I4_1/amd", "property": "relaxed structure and formation energy", "method": {"name": "r²SCAN+rVV10", "program": "dft"}, "notes": ["A learned potential took the relaxation's first steps, and DFT finished it. No distortion of lower symmetry was looked for, except any that an order of spins or orbitals brings, so the crystal may be unstable against one.", "The values with spin–orbit coupling rest on a further run, with no atom moved. All the others leave it out.", "The hull is built from a list of measured and predicted phases of these elements, in the same method. Most of those were relaxed by a learned potential and then loosely by DFT, which in a few left the potential's cell as it was.", "The states at the Fermi level are averaged over about 0.1 eV.", "A label such as Sb1 counts that element's sites, in the structure's order.", "The formation energy is relative to bcc Cs, rhombohedral Sb and Cl₂ molecules."], "caution": "Some of these results are doubtful; see the notes after them.", "values": {"formation_energy_eV_per_atom": -1.7, "energy_above_hull_meV_per_atom": 0, "cohesive_energy_eV_per_atom": 3.06, "band_gap_eV": 0.0, "states_at_fermi_level_per_eV_per_atom": 0.27, "unenhanced_sommerfeld_coefficient_mJ_per_K2_per_mol_of_atoms": 0.64, "density_g_per_cm3": 3.63, "volume_Å3_per_atom": 30.48, "magnetic_order": "none", "formation_energy_with_spin_orbit_eV_per_atom": -1.696, "band_gap_with_spin_orbit_eV": 0.0, "states_at_fermi_level_with_spin_orbit_per_eV_per_atom": 0.27, "dimensions_of_bonding": 3, "is_polar": false, "nearest_neighbours_Å": {"Sb–Cl": 2.43, "Cs–Cl": 3.53}, "neighbours": {"Cs": "12 Cl at 3.53 to 3.75 Å [CsCl₁₂ cuboctahedron]", "Sb1": "6 Cl (2 at 2.61 and 4 at 2.62 Å) [SbCl₆ octahedron]", "Sb2": "6 Cl at 2.43 Å [SbCl₆ octahedron]", "Cl1, Cl2, Cl3 and Cl4": "1 Sb at 2.43 to 2.62 Å and 4 Cs at 3.53 to 3.75 Å"}, "lowest_mixture_of_other_formulas": [{"formula": "CsSbCl6", "space_group": "C2/c", "share_of_atoms": 0.444, "formation_energy_eV_per_atom": -1.395, "structure_is_from": "the Materials Project"}, {"formula": "Cs3Sb2Cl9", "space_group": "P-3m1", "share_of_atoms": 0.389, "formation_energy_eV_per_atom": -1.716, "structure_is_from": "the Materials Project"}, {"formula": "CsCl", "space_group": "Pm-3m", "share_of_atoms": 0.167, "formation_energy_eV_per_atom": -2.341, "structure_is_from": "the Materials Project"}], "energy_above_that_mixture_meV_per_atom": -23}, "structure": {"origin_choice": 2, "cell": {"a": 10.29, "c": 20.729}, "sites": [["Cs", "16f", 0.2354, 0, 0], ["Sb", "4a", 0, 0.75, 0.125], ["Sb", "4b", 0, 0.25, 0.375], ["Cl", "8e", 0, 0.25, 0.2575], ["Cl", "8e", 0, 0.25, 0.7489], ["Cl", "16h", 0, -0.0044, 0.8716], ["Cl", "16h", 0, 0.0136, 0.3759]], "relaxed_in": "r²SCAN+rVV10", "before_relaxation": {"source": "a calculated one from the Materials Project", "space_group": "I4_1/amd", "origin_choice": 2, "cell": {"a": 10.743, "c": 21.626}, "sites": [["Cs", "16f", 0.2246, 0, 0], ["Sb", "4a", 0, 0.75, 0.125], ["Sb", "4b", 0, 0.25, 0.375], ["Cl", "8e", 0, 0.25, 0.2621], ["Cl", "8e", 0, 0.25, 0.7522], ["Cl", "16h", 0, 0.0029, 0.87], ["Cl", "16h", 0, 0.0225, 0.3759]]}}, "notes_on_the_results": {"notes": ["Another structure of this formula, one from the Materials Project in space group Fm-3m, lies 1 meV per atom below the crystal, which counts as a tie, and has nearly the same volume.", "The relaxed crystal is itself among the listed phases, one from the Materials Project, and the Materials Project or the COD lists a sample in its space group.", "No lower state came from starting with parallel or opposed spins.", "Any gap is under 0.05 eV. Its Fermi level lies about 0.9 eV above a gap of about 0.9 eV, with 4 electrons between them for every 36 atoms, and about 0.3 eV below a gap of about 3.0 eV, with 4 holes between them for every 36 atoms.", "By the formula's charges, its Sb has a partly filled s shell, so in the real crystal those ions may split into two valences and open a gap. In our tests BaBiO₃, SrBiO₃ and BiO₂ were metals with one Bi site, but had gaps in lower forms with two."], "on_the_method": {"known_error": "On compounds with a large volume per atom in our tests, it missed measured formation enthalpies by 0.06 eV per atom and volumes by 1.7% on average. Its competing phases and elements may have used any of our builds. Put on one zero, their energies agreed within 0.13 meV per atom in nine of ten, but about one magnetic run in fifty ended in another state."}}, "run_times": {"relaxation_and_ground_state": ["The learned potential PET-MAD, first guess at the structure, which DFT may not use (36 atoms): 13 s on 4 vCPUs (AMD EPYC).", "r²SCAN+rVV10 single point, 9 runs (spin-polarised): from 11 s (36 atoms, 16 k-points, light settings) to 32 s (72 atoms, 8 k-points, light settings) on 16 vCPUs (AMD EPYC), summing to 2.8 min.", "r²SCAN+rVV10 single point (36 atoms, 16 k-points, light settings): 22 s on 4 vCPUs (AMD EPYC).", "r²SCAN+rVV10 relaxation, 2 runs (36 atoms): 21 s (5×5×5 k-mesh, 2 steps) and 37 s (32 k-points, 9 steps) on 16 vCPUs (AMD EPYC).", "r²SCAN+rVV10 single point with band energies (36 atoms, 75 k-points, bands at 39 k-points): 34 s on 16 vCPUs (AMD EPYC).", "r²SCAN+rVV10 single point with density of states (36 atoms, 16 k-points, 128-point k-mesh for the density of states): 20 s on 16 vCPUs (AMD EPYC).", "r²SCAN+rVV10+SOC single point with density of states (36 atoms, 16 k-points, 128-point k-mesh for the density of states): 48 s on 16 vCPUs (AMD EPYC).", "Together these used 90 vCPU-minutes."]}}